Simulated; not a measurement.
{"formula": "La2Ga3Al3", "space_group": "Pm", "property": "orbital make-up of the electronic states", "method": {"name": "r²SCAN, with Löwdin's projections of the states", "program": "our DFT code", "known_error": "In our tests on 61 crystals, our DFT code and VASP agreed within 0.05 eV on a centre and 1 point on a share nine times in ten, but another choice of orbitals often changes a share by 10 to 60% of itself, and typically moves a centre by 0.1 eV, or by 0.3 for an early metal's d and 0.7 for a metal's p."}, "notes": ["Our DFT code projects the states on free atoms' orbitals, made orthogonal by Löwdin's method, and our own script averages over energy, so counts and shares are approximate.", "A shell's centre is the mean energy of the middle 80% of its filled states, over all its element's atoms, and its marks are the means around their 10% and 90% points. Its count includes its share of the bonds, so a formally empty shell has one too.", "Energies are from the Fermi level, and states are counted down to −12 eV, or −17 for La 5d, Ga 4s, Ga 4p and Al 3p. A shell may have gaps between its marks, so its centre is a mean and needn't be a level. Weight in a distant band can pull a mark far out, and the centre too.", "Densities of states are of both spins, and are converged to about 5%, except beside narrow peaks and in dips. Those at the Fermi level are averaged over about 0.1 eV, so beside a steep edge they take in its tail.", "The rest of the states lies in shells that aren't named, such as most elements' outer s, or in no orbital, as between the atoms. Most metals' empty p shells aren't projected on, so their neighbours' counts and shares take in part of that weight.", "The d shell of La is wide enough to take in part of the neighbours' states, so its weight in the filled states and at the Fermi level can be too high.", "The f shell of La is empty in the free atom, so its count is mixed in from other states, and its weight in the filled states and at the Fermi level depends much on the projection."], "structure": {"cell": {"a": 6.698, "b": 4.516, "c": 6.702, "beta": 119.83}, "sites": [["La", "1a", 0, 0, 0], ["La", "1b", 0.3336, 0.5, 0.6693], ["Ga", "1a", 0.5298, 0, 0.0561], ["Ga", "1a", 0.945, 0, 0.468], ["Ga", "1b", 0.8032, 0.5, 0.6154], ["Al", "1a", 0.5371, 0, 0.4656], ["Al", "1b", 0.3948, 0.5, 0.2022], ["Al", "1b", 0.8023, 0.5, 0.2068]], "relaxed_in": "r²SCAN", "starting_structure": "a calculated one from the Open Quantum Materials Database"}, "values": {"filled_shells": {"La 5d": {"electrons_per_atom": 2.4, "centre_eV": -1.95, "lower_mark_eV": -5.4, "upper_mark_eV": -0.5}, "La 4f": {"electrons_per_atom": 0.1, "centre_eV": -1.32, "lower_mark_eV": -4.1, "upper_mark_eV": -0.2}, "Ga 4s": {"electrons_per_atom": 1.1, "centre_eV": -5.91, "lower_mark_eV": -9.5, "upper_mark_eV": -2.2}, "Ga 4p": {"electrons_per_atom": 2.1, "centre_eV": -2.89, "lower_mark_eV": -7.7, "upper_mark_eV": -0.7}, "Al 3p": {"electrons_per_atom": 2.0, "centre_eV": -3.08, "lower_mark_eV": -8.3, "upper_mark_eV": -0.7}}, "states_at_the_fermi_level_per_eV_per_atom": 0.3, "mean_states_per_eV_per_atom_in_ranges_from_the_fermi_level": {"−1.5 to 0 eV": 0.58, "−0.3 to 0 eV": 0.33, "0 to 0.3 eV": 0.27, "0 to 1.5 eV": 0.39}, "shares_at_the_fermi_level_percent": {"La 5d": 36, "Al 3p": 26, "Ga 4p": 24, "La 4f": 6, "Ga 4s": 2, "the rest": 5}, "states_at_the_fermi_level_per_eV_per_atom_of_its_element": {"La 5d": 0.43, "La 4f": 0.068, "Ga 4s": 0.018, "Ga 4p": 0.19, "Al 3p": 0.21}}, "ground_state": {"method": "r²SCAN", "program": "our DFT code", "energy_above_hull_meV_per_atom": 47, "magnetic_order": "none"}, "notes_on_the_results": {"notes": ["Within 1.5 eV of the Fermi level the density of states, per eV and atom and averaged over about 0.1 eV, is highest (0.81) at −1.00 eV. It stays above half of that from −2.23 to −0.43 eV, which reaches beyond those 1.5 eV. Within 1.5 eV of the Fermi level it is lowest (0.23) at +0.50 eV."]}, "run_times": {"this_property": ["Our DFT code, r²SCAN single point with density of states (8 atoms, 288 k-points, 2,160-point k-mesh for the density of states): 32 s on 16 vCPUs (AMD EPYC)."]}}